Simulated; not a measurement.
{"formula": "Ca4GeN4", "space_group": "P2_1/c", "property": "point defect", "of": {"defect": "La on Ca's site", "site": ["Ca", "4e", 0.0476, 0.0766, 0.3793]}, "method": {"name": "HSE06 supercell at one k-point, with the atoms held where r²SCAN left them after a search in PBEsol, and corrected for its size", "program": "VASP 6.6.1, with our DFT code for the band gap and the permittivities, and pydefect 0.10.1 for the correction"}, "notes": ["Only the nearest neighbours are listed, so longer bonds may be left out.", "The remaining notes are on the crystal's structure and ground state.", "The gap in r²SCAN is typically 20 to 30% too narrow, by our tests."], "caution": "Some of these results are doubtful; see the notes after them.", "values": {"host_band_gap_eV": 2.46, "stable_charges": [1, 0], "transition_levels": [{"charges": "+1/0", "above_valence_band_eV": 2.43, "below_conduction_band_eV": 0.02, "kind": "shallow donor"}]}, "structure": {"cell": {"a": 9.232, "b": 6.027, "c": 11.107, "beta": 116.35}, "sites": [["Ca", "4e", 0.0476, 0.0766, 0.3793], ["Ca", "4e", 0.155, 0.0837, 0.1547], ["Ca", "4e", 0.3533, 0.656, 0.2303], ["Ca", "4e", 0.4222, 0.2443, 0.4557], ["Ge", "4e", 0.2304, 0.6405, 0.4473], ["N", "4e", 0.0884, 0.7466, 0.5144], ["N", "4e", 0.1643, 0.0846, 0.8135], ["N", "4e", 0.3024, 0.612, 0.8839], ["N", "4e", 0.4036, 0.5188, 0.6096]], "relaxed_in": "r²SCAN", "starting_structure": "a measured one from the Crystallography Open Database"}, "ground_state": {"method": "r²SCAN", "program": "our DFT code", "energy_above_hull_meV_per_atom": 0, "magnetic_order": "none"}, "notes_on_the_results": {"notes": ["Charges from +1 to −1 were calculated, in a supercell of 72 atoms whose images lie 11.0 Å apart. There, at one mean-value k-point, away from Γ, VASP relaxed twelve defect structures with PBEsol, and then, with r²SCAN, the best at each charge that the defect held. A relaxation stops, often at its first step in the second functional, once it is predicted to gain under 4 meV more in the first or 8 meV in the second, and that gain is counted. One that runs out of steps may have up to 50 meV left. The size correction (after Kumagai and Oba) uses a static permittivity of 13.9 to 17.0 by axis. Of three sites it is on the one that is lowest at a charge of +1, by 0.08 and 0.44 eV in PBEsol. Its other charges were started only there, and on another site its levels may differ. Of the four sites that Ca has, only three were calculated.", "VASP then ran HSE06 on two of the defect's structures and on the perfect cell, with the atoms held. Those are the states that were stable in r²SCAN or might become so, with any other spin that lay lowest in PBEsol but that neither of the two could hold, and the hybrid hasn't tested any other charge. The valence-band top is the perfect cell's highest level, moved by r²SCAN's step from its k-point to the true top, and the gap of 2.5 eV is HSE06's by our DFT code.", "As the Fermi level rises through the gap, the defect's charge goes from +1 to 0. (+1/0) is shallow: no deeper state of its electron was found, and a hydrogen-like model with a calculated band mass of 0.39 free-electron masses binds it by roughly 0.024 eV. No negative state was found to be stable in the gap.", "Counting from the valence-band top, the study from r²SCAN's energies, in the same gap, has (+1/0) shallow, about 0.024 eV from the conduction-band bottom by a hydrogen-like model.", "At a charge of +1, it has 5 N at 2.35 to 2.61 Å, where Ca had 5 N at 2.33 to 2.59 Å.", "In HSE06 some of the charge is in a band at a charge of 0, so that state is left out.", "Where La has a partly filled d or f shell, its levels are less sure, since its structures and spins come from semilocal functionals, and a hybrid too can misplace such a shell. At a charge of −1 the extra electrons spread widely from each of the search's usual starting structures that settled in PBEsol, whose conduction band lies too low. So four distorted starting structures were relaxed again at a k-point where that band lies 0.43 eV higher. None gave a settled structure with those electrons localised in the gap. A DX centre isn't ruled out.", "These further numbers aren't settled. A state at a charge of 0 isn't counted, since some of the charge is in a band. If it is counted, then by HSE06's own states, at +1 and 0, (+1/0) lies 0.11 eV inside the conduction band. The energy of so spread an electron depends on the cell. At its one k-point, the perfect crystal's lowest empty level lies 0.45 eV above the conduction-band bottom, and the electron gains up to 0.12 eV by exchange with itself.", "A shallow level's depth isn't the hybrid's own, since the model takes its mass and permittivity from the study in r²SCAN. HSE06 often makes so wide a gap too narrow, by a few tenths of an eV or, in the widest, by over 2 eV, so levels may lie further from one edge or both than is given, and one just inside the true gap may be missed."], "on_the_method": {"known_error": "Twenty donors' levels were 0.13 eV from measured ones on average, but the eight deeper than 0.1 eV were 0.3 off and the worst 1.2."}}, "run_times": {"this_property": ["Our DFT code, r²SCAN single point (36 atoms, 16 k-points): 25 s on 4 vCPUs (Intel Xeon 6975P-C).", "Our DFT code, HSE06 single point (36 atoms, 16 k-points): 2.5 min on 32 vCPUs (Intel Xeon).", "Our DFT code, r²SCAN single point with band energies (36 atoms, 50 k-points, bands at 4 k-points): 47 s on 4 vCPUs (Intel Xeon 6975P-C).", "Our DFT code, r²SCAN DFPT Γ-point phonons, permittivity and Born charges with their ground state (36 atoms, 36 k-points, further k-points of its own for the field's response): 10 s on one H100 GPU.", "pydefect, finite-size charge corrections, 12 runs: 2 to 3 s each on 4 vCPUs (AMD EPYC), summing to 31 s.", "Its runs, timed or not, include those on the perfect crystal, and the semilocal search for the defect's structures."]}}